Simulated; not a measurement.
{"formula": "CsNi2F6", "space_group": "Fd-3m", "property": "optical response and colour of a metal", "method": {"name": "r²SCAN+U (U = 2.4 eV on Ni)", "program": "dft", "known_error": "In our tests on 21 metals, its reflectance near 633 nm missed the measured one by 4 percentage points in the median, but by 19 to 28 in copper, TiN and AuAl₂, and in an earlier test by 38 in VN."}, "notes": ["The spectrum is that of independent particles, without local fields or spin–orbit coupling. The free electrons' damping isn't calculated, but taken as 0.1 eV. The transitions between bands are smeared by 0.1 eV, and their lifetimes, which would smooth peaks and dips, are left out.", "A reflectance is a flat surface's at normal incidence, and the colour is that of its mirror reflection in daylight. They and ε are means over polarisations. The film is free-standing and has that mean ε, and the sunlight is AM1.5G. The sphere is far smaller than the wavelength, and a value for a range is a mean over photon energy. The dip is the lowest clear local minimum from 390 to 750 nm, and its place is only rough.", "These are the figures of the magnetic order that is given, and can change much with that order. The plasma energy and colour can be far off if the moments are false.", "The lowest plasmon is taken as the first energy at which ε₁ rises through zero with an ε₂ under 2, or under 5 if that zero is sharp. The strongest peak of energy loss can lie far higher.", "The remaining notes are on the crystal's structure and ground state.", "r²SCAN+U can choose the wrong magnetic order, or give one to a crystal that really has none."], "caution": "The crystal's structure or ground state is in some doubt; see the notes after the results.", "values": {"unscreened_plasma_energy_of_free_electrons_eV": 1.7, "lowest_plasmon_eV": 1.51, "interband_onset_eV": null, "width_of_clear_window_above_plasmon_eV": 6.7, "reflectance_percent": {"450 nm": 4, "550 nm": 3, "633 nm": 1, "650 nm": 1}, "permittivity_at_633_nm": {"ε1": 1.3, "ε2": 0.34}, "dip_in_reflectance": {"wavelength_nm": 700, "reflectance_percent": 0}, "interband_ε2": {"0.5 eV": 13, "0.75 eV": 3.5, "1 eV": 1.8, "1.25 eV": 0.45, "1.5 eV": 0.07, "2 eV": 0.3, "3 eV": 0.7, "5 eV": 0.41}, "colour_CIELAB": {"L*": 18, "a*": -9, "b*": -10, "C*": 14}, "sunlight_absorbed_by_an_opaque_piece_percent": 71, "daylight_through_a_10_nm_film_percent": 95, "absorption_of_a_small_sphere_in_water_um2_per_um3": {"400 to 700 nm": 5.8, "700 to 1350 nm": 23}, "mean_interband_ε2_from_800_to_2500_nm": 2.6}, "structure": {"origin_choice": 2, "cell": {"a": 10.156}, "sites": [["Cs", "8a", 0.125, 0.125, 0.125], ["Ni", "16d", 0.5, 0.5, 0.5], ["F", "48f", 0.4319, 0.125, 0.125]], "relaxed_in": "r²SCAN+U (U = 2.4 eV on Ni)", "starting_structure": "a calculated one from the Materials Project"}, "ground_state": {"method": "r²SCAN+U", "program": "dft", "energy_above_hull_meV_per_atom": 0, "magnetic_order": "ferromagnetic"}, "notes_on_the_results": {"notes": ["With the transitions between bands, the lowest plasmon lies at 1.51 eV, where the mean ε₁ rises through zero and ε₂, with the free electrons' part, is 0.16.", "Up to 8 eV, the mean ε₂ of the transitions between bands has local peaks of 0.87 at 2.8 eV, 0.61 at 5.2 eV and 0.60 at 6.2 eV. It is already over 1 at 0.3 eV, the lowest energy that is looked at, so no onset is given. But it falls under 1 higher up. Counting only energies below 5 eV, it stays there longest from 1.16 eV, and that stretch ends at 8.21 eV. It stays under 1 from the plasmon up to 8.21 eV, which is a clear window of 6.70 eV.", "Between 0.5 and 5 eV, a small sphere of it in water absorbs with its most prominent peak at 1.12 eV, where its cross-section for each volume is 67 μm² per μm³ and ε is −2.8 + 1.4i. The sphere's plasmon needs ε₁ near −3.5 and a small ε₂.", "The remaining notes are on the crystal's structure and ground state.", "The crystal's relaxation began in space group Imma with 18 atoms in the primitive cell, and ended within 0.03 Å of the higher symmetry of space group Fd-3m.", "The crystal comes out as a metal with its U, which suits insulators: a U favours moments, and an order of charges or orbitals that would open a gap can be missed."]}, "run_times": {"this_property": ["r²SCAN+U single point with independent-particle optics (18 atoms, 7×7×7 k-mesh, 101 empty bands, spin-polarised): 68 min on 16 vCPUs (AMD EPYC)."]}}